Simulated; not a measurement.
{"formula": "NaNO2", "space_group": "Imm2", "property": "the phonon spectrum, its stability, and the vibrational entropy and zero-point energy", "method": {"name": "harmonic phonons, starting from the crystal as relaxed in r²SCAN", "program": "dft", "settings": {"functional": "r2SCAN"}, "run_in": "r²SCAN", "as_run": ["Harmonic phonons with r²SCAN, by frozen waves at 12 distinct wavevectors, interpolated by phonopy from a superlattice that is at least 10 Å across. The LO–TO splitting is from Born charges and ε∞ found by perturbation theory with r²SCAN."], "by_quantity": ["standard entropy: r²SCAN, harmonic, at 298 K", "heat capacity: r²SCAN, harmonic, at constant volume, at 298 K", "highest phonon at Γ without LO–TO splitting: r²SCAN, harmonic"], "in_general": "Force constants come from frozen waves, after relaxing the crystal again if the functional is another, and the LO–TO splitting from Born charges. Anharmonicity is left out, so a structure that heat keeps stable can have imaginary modes. Soft modes depend strongly on the cell, and therefore on the functional. Nine in ten simple crystals' entropies lie within 6% of measured ones (76 tests; CRC Handbook; Robie and Hemingway, 1995). The DFT code gives the forces and Born charges. Our own scripts find the force constants and frequencies at the calculated wavevectors. phonopy interpolates between them, and the scripts sum over its modes."}, "notes": ["Harmonic phonons with r²SCAN, by frozen waves at 12 distinct wavevectors, interpolated by phonopy from a superlattice that is at least 10 Å across. The LO–TO splitting is from Born charges and ε∞ found by perturbation theory with r²SCAN.", "Dispersion: every mode's frequency in cm⁻¹ along three lines from Γ, in the reciprocal axes of the conventional cell, up to the wave that doubles the primitive cell. A point with * is interpolated. At ζ = 0 the modes have the field of a long wave along that line."], "structure": {"cell": {"a": 3.488, "b": 5.389, "c": 5.514}, "sites": [["Na", "2a", 0, 0, 0], ["N", "2a", 0, 0, 0.4639], ["O", "4d", 0, 0.1959, 0.5875]], "relaxed_in": "r²SCAN", "starting_structure": "a measured one from the Crystallography Open Database"}, "values": {"has_no_imaginary_phonon_by_r²SCAN": true, "lowest_optical_phonon_at_Γ_(negative_if_imaginary)_by_r²SCAN_in_cm⁻¹": 139, "highest_phonon_at_Γ_without_the_LO_shift_by_r²SCAN_in_cm⁻¹": 1367, "lowest_phonon_among_the_waves_that_double_the_cell_(negative_if_imaginary)_by_r²SCAN_in_cm⁻¹": 58, "most_imaginary_phonon_(negative_or_0_if_there_is_none)_by_r²SCAN_in_cm⁻¹": 0, "top_of_the_phonon_spectrum_by_r²SCAN_in_cm⁻¹": 1385, "mean_phonon_frequency_by_r²SCAN_in_cm⁻¹": 417, "ratio_of_the_lowest_phonon_gap's_upper_edge_to_its_lower_(1_if_there_is_no_gap)_by_r²SCAN": 2.82, "zero-point_energy_by_r²SCAN_in_meV_per_atom": 77.5, "vibrational_entropy_at_298_K_by_r²SCAN_in_J/(K·mol_of_atoms)": 24.8, "harmonic_heat_capacity_at_298_K_by_r²SCAN_in_J/(K·mol_of_atoms)": 18.5}, "notes_on_the_results": {"notes": ["Stability: no mode is imaginary at the wavevectors that were calculated, and the interpolation finds none between them, though it can miss a weak instability to a uniform strain.", "At Γ the optical modes are at 139, 167, 168, 212, 215, 251, 842, 1248 and 1367 cm⁻¹. That is without the field of a longitudinal wave, with which the highest is 1385 cm⁻¹. No mode elsewhere is higher.", "On the zone's boundary, where a wave doubles the cell, the lowest mode at each point is 58 cm⁻¹ at q = (0, 1/2, 1/2), 87 cm⁻¹ at q = (1/2, 1/2, 0), 103 cm⁻¹ at q = (0, 0, 1) and 114 cm⁻¹ at q = (1/2, 0, 1/2). The softest has 54% of its kinetic energy on O and 39% on Na, and moves the atoms mostly along a. Here q is in the reciprocal axes of the conventional cell.", "Branches, with each element's share of their kinetic energy: 9 from 0 to 299 cm⁻¹ (48% O, 33% Na, 19% N); 1 from 841 to 844 cm⁻¹ (82% O, 18% N); 2 from 1240 to 1385 cm⁻¹ (57% N, 43% O). The widest gap between them spans 542 cm⁻¹. The lowest gap runs from 299 to 841 cm⁻¹, and the frequency of its upper edge is 2.82 times that of its lower edge.", "The mean frequency is 417 cm⁻¹. By element it is 175 for Na, 654 for N and 419 for O. At 298 K the root-mean-square displacement along one axis, averaged over all directions, is 0.144 Å for Na, 0.143 Å for N and 0.154 Å for O.", "The zero-point energy is 77.5 meV per atom, and the vibrational free energy, with it, is 39 meV per atom at 298 K, −62 at 600 K and −249 at 1000 K. At 298 K the entropy is 24.8 and the heat capacity at constant volume 18.5 J/(K·mol of atoms), which is 74% of 3R. These leave out anharmonicity and thermal expansion.", "Along (ζ, 0, 0), ζ = 0: 0 (×3), 139, 168, 212, 214, 215, 288, 842, 1248, 1367; ζ = 1/4*: 40, 56, 92, 156, 165, 203, 214, 226, 286, 842, 1242, 1365; ζ = 1/2: 82, 112, 149, 150, 163, 190, 210, 221, 274, 842, 1249, 1363; ζ = 3/4*: 118, 122, 130, 149, 154, 182, 188, 218, 256, 843, 1290, 1364; ζ = 1: 103, 104, 112, 147, 152, 172, 196, 222, 239, 843, 1317, 1366.", "Along (0, ζ, 0), ζ = 0: 0 (×3), 139, 167, 177, 215, 251, 272, 842, 1367, 1385; ζ = 1/4*: 33, 41, 88, 137, 172, 179, 216, 247, 256, 843, 1364, 1381; ζ = 1/2: 62, 80, 131, 152, 179, 179, 213, 219, 240, 843, 1353, 1371; ζ = 3/4*: 88, 114, 122, 142, 170, 176, 194, 221, 239, 843, 1330, 1366; ζ = 1: 103, 104, 112, 147, 152, 172, 196, 222, 239, 843, 1317, 1366.", "Along (0, 0, ζ), ζ = 0: 0 (×3), 139, 167, 168, 212, 251, 284, 844, 1248, 1370; ζ = 1/4*: 21, 38, 83, 136, 167, 167, 209, 252, 269, 844, 1257, 1369; ζ = 1/2: 57, 71, 126, 151, 162, 170, 203, 232, 249, 844, 1282, 1368; ζ = 3/4*: 91, 94, 117, 156, 168, 171, 198, 211, 243, 843, 1306, 1366; ζ = 1: 103, 104, 112, 147, 152, 172, 196, 222, 239, 843, 1317, 1366."]}, "run_times": {"this_calculation": ["r²SCAN single point, 35 runs: from 5 s (4 atoms, 384 k-points) to 22 s (8 atoms, 192 k-points) on 4 vCPUs, summing to 7.0 min.", "r²SCAN single point, 42 runs (16 atoms, 96 k-points): 6 to 22 s each on 16 vCPUs, summing to 7.3 min.", "r²SCAN DFPT permittivity and Born charges with their ground state (4 atoms, 180 k-points): 20 s on 4 vCPUs (AMD EPYC).", "phonopy, phonon spectrum and thermal properties from given force constants (4 atoms): 2 s on 4 vCPUs (Intel Xeon).", "phonopy, phonon dispersion from given force constants (4 atoms): 2 s on 4 vCPUs (Intel Xeon).", "Together these used 2.5 vCPU-hours."]}}